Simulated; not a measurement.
{"formula": "Sr6GeO8", "space_group": "Fm-3m", "property": "spin–orbit splittings at the band edges", "method": {"name": "r²SCAN with spin–orbit coupling", "program": "dft", "known_error": "In our tests on 11 semiconductors with no atom heavier than tellurium, r²SCAN's split-off energies were typically 5% under the measured ones (in Carrier and Wei, arXiv:cond-mat/0403409), while its gaps are usually too narrow, and its spin splittings have had only one test against measurement (Sakano et al., arXiv:1205.3005)."}, "notes": ["The bands, and so the gap, were made self-consistent with spin–orbit coupling, with no atom moved.", "The crystal has an inversion, which with time reversal keeps every level twofold, so no band's spins are split.", "The remaining notes are on the crystal's structure and ground state.", "The gap in r²SCAN is typically 20 to 30% too narrow, by our tests."], "values": {"r²SCAN_gap_without_the_coupling_eV": 2.08, "r²SCAN_gap_with_the_coupling_eV": 2.08, "valence_top_at": "X", "conduction_bottom_at": "Γ", "valence_spin_splitting_meV": 0, "valence_spin_splitting_coefficient_α_eV_Å": 0, "conduction_spin_splitting_meV": 0, "conduction_spin_splitting_coefficient_α_eV_Å": 0}, "structure": {"cell": {"a": 10.017}, "sites": [["Sr", "24d", 0, 0.25, 0.25], ["Ge", "4a", 0, 0, 0], ["O", "8c", 0.25, 0.25, 0.25], ["O", "24e", 0.1994, 0, 0]], "relaxed_in": "r²SCAN", "starting_structure": "a guess, made by putting other elements into a structure that a learned potential had relaxed, and scaling its cell"}, "ground_state": {"method": "r²SCAN", "program": "dft", "energy_above_hull_meV_per_atom": 143, "magnetic_order": "none"}, "notes_on_the_results": {"notes": ["Without the coupling, neither edge is a threefold level that lies clear of the other bands, so no split-off energy is given."]}, "run_times": {"this_property": ["r²SCAN+SOC single point with band energies (15 atoms, 4×4×4 k-mesh, with a search for the band edges over many further k-points): 10 s on 16 vCPUs (AMD EPYC)."]}}